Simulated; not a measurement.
{"formula": "Sr2CaMoO6", "space_group": "P2_1/c", "property": "surface energy and band edges", "of": {"face": "(0 1 0)", "termination": "O, with O at 0.27 Å and Sr at 1.11 Å beneath it as cut"}, "method": {"name": "r²SCAN on a slab, with HSE06 for the band edges that are marked so", "program": "dft", "known_error": "In our tests on ten faces, ionisation energies were on average 0.4 eV off in HSE06 and 0.8 in r²SCAN, and up to 1.1 and 1.7 too low (MgO), and seven faces' affinities 0.3 and 0.4 eV off on average, and up to 0.9 and 1.2; the surface energy is untested."}, "notes": ["The band edges are the crystal's own, and leave out the face's states in the gap.", "The cut breaks 12.8 Sr–O (2.58 to 2.78 Å), 4.3 Ca–O (2.29 Å) and 4.3 Mo–O (1.93 Å) bonds per nm², for the two new faces together.", "The slab is bare and stoichiometric. A learned potential (PET-OMat) chose its cut and starting positions, from which r²SCAN relaxed it, with its middle held. A reconstruction may have been missed.", "The remaining notes are on the crystal's structure and ground state.", "The gap in r²SCAN is typically 20 to 30% too narrow, by our tests."], "values": {"surface_energy_J_per_m2": 1.07, "ionisation_energy_eV": 6.56, "electron_affinity_eV": 3.78, "ionisation_energy_hse06_eV": 7.33, "electron_affinity_hse06_eV": 3.55, "gap_at_face_eV": 1.62, "filled_surface_states_above_valence_top_eV": 1.15, "tensile_surface_stress_averaged_over_directions_N_per_m": 0.5, "outer_atoms_move_out_from_slab_middle_A": {"O": -0.37}}, "structure": {"cell": {"a": 5.749, "b": 5.871, "c": 9.979, "beta": 124.98}, "sites": [["Sr", "4e", 0.2583, 0.044, 0.7486], ["Ca", "2a", 0, 0, 0], ["Mo", "2d", 0.5, 0, 0.5], ["O", "4e", 0.191, 0.0268, 0.2733], ["O", "4e", 0.2714, 0.687, 0.04], ["O", "4e", 0.3644, 0.2322, 0.0475]], "relaxed_in": "r²SCAN", "starting_structure": "a measured one from the Crystallography Open Database", "slab": {"atoms": 60, "thickness_A": 17.6, "surface_cell": {"a": 5.75, "b": 8.18, "gamma": 90.2}}}, "ground_state": {"method": "r²SCAN", "program": "dft", "energy_above_hull_meV_per_atom": 0, "magnetic_order": "none"}, "run_times": {"this_property": ["The learned potential PET-OMat, first guess at the structure, which DFT may not use (20 atoms): 7 s on 4 vCPUs (AMD EPYC).", "The learned potential PET-OMat, screening and relaxations of candidate slabs, 4 runs (at most 128 atoms): from 2.0 min (1 face) to 9.0 min (14 faces) on 16 vCPUs, summing to 16 min.", "r²SCAN single point, 6 runs (cell with vacuum): from 18 s (40 atoms, 9 k-points) to 48 s (60 atoms, 16 k-points) on 16 vCPUs (AMD EPYC), summing to 3.1 min.", "r²SCAN single point, 2 runs (40 atoms, 6 k-points, cell with vacuum): 35 to 39 s each on 4 vCPUs (AMD EPYC).", "r²SCAN single point, 5 runs: from 19 s (20 atoms, 60 k-points) to 3.3 min (40 atoms, 12 k-points, cell with vacuum) on 4 vCPUs, summing to 7.2 min.", "r²SCAN relaxation in a fixed cell (40 atoms, 9 k-points, cell with vacuum, 10 steps): 57 s on 16 vCPUs (AMD EPYC).", "r²SCAN relaxation in a fixed cell (40 atoms, 6 k-points, cell with vacuum, 8 steps): 59 s on 4 vCPUs (Intel Xeon 6975P-C).", "r²SCAN relaxation in a fixed cell, 4 runs (cell with vacuum): from 25 s (40 atoms, 6 k-points, 8 steps) to 42 s (60 atoms, 9 k-points, 8 steps) on 16 vCPUs (AMD EPYC), summing to 2.4 min.", "r²SCAN single point with band energies, 3 runs (60 atoms, cell with vacuum): from 64 s (12 k-points, bands at 22 k-points) to 2.1 min (16 k-points, bands at 38 k-points) on 16 vCPUs (AMD EPYC), summing to 4.5 min.", "r²SCAN single point with band energies, 2 runs (20 atoms, bands at 1 k-point): 8 s (30 k-points) and 11 s (36 k-points) on 4 vCPUs (AMD EPYC).", "HSE06 single point with band energies (20 atoms, 36 k-points, bands at 6 k-points): 27 s on 16 vCPUs (AMD EPYC).", "HSE06 single point, 3 runs (40 atoms, cell with vacuum): from 55 s to 88 s (both of those: 6 k-points) on 16 vCPUs (AMD EPYC), summing to 3.5 min.", "Together these used 8.9 vCPU-hours.", "These runs were for 3 cuts of its faces together."]}}